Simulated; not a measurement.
{"formula": "TiVPd14", "space_group": "P4/mmm", "property": "relaxed structure and formation energy", "method": {"name": "r²SCAN", "program": "dft", "known_error": "On magnetic metals in our tests, it missed measured formation enthalpies by 0.08 eV per atom and volumes by 2% on average. Its competing phases and elements may have used any of our builds. Put on one zero, their energies agreed within 0.13 meV per atom in nine of ten, but about one magnetic run in fifty ended in another state."}, "notes": ["A learned potential took the relaxation's first steps, and DFT finished it. No distortion of lower symmetry was looked for, except any that an order of spins or orbitals brings, so the crystal may be unstable against one.", "The hull is built from a list of measured and predicted phases of these elements, in the same method. Most of those were relaxed by a learned potential and then loosely by DFT, which in a few left the potential's cell as it was.", "In our tests the cohesive energies of 22 transition metals missed by 0.4 eV per atom on average, and a compound carries its elements' errors in proportion.", "The states at the Fermi level are averaged over about 0.1 eV.", "A label such as Pd1 counts that element's sites, in the structure's order.", "The formation energy is relative to ω-Ti (lower in r²SCAN than its usual form), bcc V and fcc Pd (ferromagnetic in r²SCAN, unlike the real metal; the moments lower that metal by about 10 meV per Pd atom).", "Our list of phases has no other structure of this formula, so none was compared.", "r²SCAN can give a metal moments that are too large, or that the real one lacks, and can choose the wrong order."], "caution": "Some of these results are doubtful; see the notes after them.", "values": {"formation_energy_eV_per_atom": -0.266, "energy_above_hull_meV_per_atom": 23, "cohesive_energy_eV_per_atom": 4.44, "band_gap_eV": 0.0, "states_at_fermi_level_per_eV_per_atom": 1.0, "unenhanced_sommerfeld_coefficient_mJ_per_K2_per_mol_of_atoms": 2.35, "density_g_per_cm3": 11.16, "volume_Å3_per_atom": 14.78, "magnetic_order": "ferromagnetic", "kind_of_order_is_decided_in_this_method": false, "net_moment_μB_per_formula_unit": 1.2, "dimensions_of_bonding": 3, "is_polar": false, "nearest_neighbours_Å": {"Pd–Pd": 2.71, "Ti–Pd": 2.71, "V–Pd": 2.71}, "neighbours": {"Ti": "12 Pd (8 at 2.71 and 4 at 2.75 Å) [cuboctahedron]", "V": "12 Pd (8 at 2.71 and 4 at 2.75 Å) [cuboctahedron]", "Pd1, Pd2 and Pd3": "12 Pd at 2.75 to 2.81 Å [cuboctahedron]", "Pd4": "8 Pd at 2.71 Å, 2 Ti at 2.75 Å and 2 V at 2.75 Å [cuboctahedron]", "Pd5": "1 V at 2.71 Å, 10 Pd at 2.71 to 2.81 Å and 1 Ti at 2.71 Å [cuboctahedron]"}, "shortest_distances_of_other_pairs_Å": {"Ti–V": 3.89}, "lowest_mixture_of_other_formulas": [{"formula": "TiPd8", "space_group": "I4/mmm", "share_of_atoms": 0.562, "formation_energy_eV_per_atom": -0.357, "structure_is_by_analogy": true}, {"formula": "VPd5", "space_group": "Cmmm", "share_of_atoms": 0.25, "formation_energy_eV_per_atom": -0.224, "structure_is_from": "Alexandria"}, {"formula": "VPd8", "space_group": "I4/mmm", "share_of_atoms": 0.188, "formation_energy_eV_per_atom": -0.173, "structure_is_by_analogy": true}], "energy_above_that_mixture_meV_per_atom": 23}, "structure": {"cell": {"a": 5.502, "c": 7.811}, "sites": [["Ti", "1a", 0, 0, 0], ["V", "1c", 0.5, 0.5, 0], ["Pd", "1b", 0, 0, 0.5], ["Pd", "1d", 0.5, 0.5, 0.5], ["Pd", "2e", 0, 0.5, 0.5], ["Pd", "2f", 0, 0.5, 0], ["Pd", "8r", 0.2505, 0.2505, 0.2413]], "relaxed_in": "r²SCAN", "before_relaxation": {"source": "a calculated one from the Alexandria database", "space_group": "P4/mmm", "cell": {"a": 5.573, "c": 7.801}, "sites": [["Ti", "1a", 0, 0, 0], ["V", "1c", 0.5, 0.5, 0], ["Pd", "1b", 0, 0, 0.5], ["Pd", "1d", 0.5, 0.5, 0.5], ["Pd", "2e", 0, 0.5, 0.5], ["Pd", "2f", 0, 0.5, 0], ["Pd", "8r", 0.2509, 0.2509, 0.2406]]}}, "notes_on_the_results": {"notes": ["The magnetic order is undecided, since the lowest states are too close to rank with confidence."]}, "run_times": {"relaxation_and_ground_state": ["The learned potential PET-OMat, first guess at the structure, which DFT may not use (16 atoms): 11 s on 4 vCPUs (AMD EPYC).", "r²SCAN single point, 5 runs (16 atoms): from 23 s (150 k-points, light settings) to 78 s (192 k-points, spin-polarised, light settings) on 4 vCPUs (Intel Xeon), summing to 3.9 min.", "r²SCAN single point, 10 runs (spin-polarised): from 10 s (32 atoms, 75 k-points, light settings) to 1.7 min (32 atoms, 432 k-points) on 16 vCPUs, summing to 8.2 min.", "r²SCAN relaxation, 2 runs (spin-polarised): 19 s (16 atoms, 150 k-points, 5 steps) and 44 s (32 atoms, 75 k-points, 4 steps) on 16 vCPUs.", "r²SCAN single point with band energies (16 atoms, 864 k-points, bands at 100 k-points, spin-polarised): 40 s on 16 vCPUs (AMD EPYC).", "Together these used 2.9 vCPU-hours."]}}